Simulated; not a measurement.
{"material": "amorphous Ga₀.₉La₀.₁O₁.₀₉N₀.₂₇ on 4H-SiC", "family": "amorphous insulators on GaN and silicon carbide", "design": {"channel": "4H-SiC", "host": "Ga", "guest": "La", "share": 0.1, "nitrogen": 0.2}, "what": "one periodic stack of amorphous Ga₀.₉La₀.₁O₁.₀₉N₀.₂₇ and 4H-SiC(0001), with two interfaces", "formula": "Ga45La5C120H24N16O63Si120", "method": "Quenched from the melt with the learned potential PET-MAD, and partly relaxed in r²SCAN with the channel's inner planes held. The barriers use this stack's line-up, HSE06 edges for the channel, and dielectric-dependent PBE0 edges for the vibrating glass. The channel is two mirrored halves, whose backs are capped with hydrogen and face each other across a gap.", "check_against_measurements": {"summary": "Barriers for holes were compared with 18 photoemission values from three groups, mostly of simple oxides on GaN. A change of insulator within one group's values was 0.63 eV off, against 1.03 eV for predicting no change, but among the metal oxides alone it was hardly better than predicting no change. Barriers for electrons failed the same check (1.6 eV off, no better than no change), and oxynitrides, the interface's own dipole and the other properties are unchecked.", "properties": {"barrier for holes": {"bar": "missed, with an error in a change of 0.63 eV, where 0.5 was allowed and predicting no change gives 1.03", "least_change_taken_as_resolved": "0.65 eV"}}, "failed": {"barrier for electrons": "an error in a change of 1.63 eV, against a bar of 0.50 and 1.60 for predicting no change"}}, "known_limit": "Against 12 measured cases on GaN and SiC, ten of this method's conduction edges were within about 0.8 eV, as often high as low. MgO's was about 3 eV too low, and that of an oxide of Al and Ti 1.5 eV too high. So a change in the barrier for electrons between insulators was no better than predicting none.", "caveats": ["By our own rule, a cell is partly crystallised if its cations' strongest Bragg peak is over half a perfect crystal's. Glassy ones have 0.15 to 0.4 of it, and some lie between.", "The hybrid's gaps of these glasses can miss those of real films by about 2 eV either way. Silica's is 9.9 eV against a measured 8.9 (Afanas'ev and Stesmans, 2000), and MgO's barriers on GaN are 2.3 eV for holes and 0.1 for electrons, against a measured 1.2 and 2.8 (Supardan and colleagues, 2019)."], "quench_ps": 14.1, "partly_crystallised": false, "strongest_bragg_peak_of_the_cations": 0.326, "barriers_ev": {"electrons": -0.98, "holes": 1.865}, "r2scan_gap_at_one_k_point_ev": 2.027, "largest_force_left_ev_angstrom": 0.098, "structure_from_learned_potential": {"lattice_angstrom": [[9.228, 5.328, 0.0], [-9.228, 5.328, 0.0], [0.0, 0.0, 46.264]], "sites_fractional": [["Si", 0.9971, 0.4995, 0.592], ["Si", 0.1585, 0.8279, 0.5927], ["Si", 0.9956, 0.9973, 0.592], ["Si", 0.1651, 0.3328, 0.5941], ["Si", 0.3284, 0.6644, 0.5935], ["Si", 0.3302, 0.1629, 0.5903], ["Si", 0.4962, 0.496, 0.5924], ["Si", 0.6642, 0.8327, 0.5917], ["Si", 0.496, 0.9946, 0.5932], ["Si", 0.6604, 0.3283, 0.5927], ["Si", 0.8284, 0.6659, 0.5914], ["Si", 0.8323, 0.1672, 0.5919], ["C", 0.1635, 0.6649, 0.5786], ["C", 0.3291, 0.9945, 0.579], ["C", 0.1629, 0.1655, 0.5791], ["C", 0.3307, 0.4989, 0.5796], ["C", 0.496, 0.8294, 0.5791], ["C", 0.497, 0.3309, 0.5779], ["C", 0.6622, 0.6645, 0.5788], ["C", 0.8312, 0.9995, 0.5782], ["C", 0.6628, 0.1634, 0.579], ["C", 0.8289, 0.4976, 0.5794], ["C", 0.9956, 0.8313, 0.5783], ["C", 0.9996, 0.3337, 0.5792], ["Si", 0.1664, 0.6665, 0.5381], ["Si", 0.3327, 0.9986, 0.5381], ["Si", 0.1658, 0.1669, 0.5381], ["Si", 0.3326, 0.4998, 0.5385], ["Si", 0.499, 0.8325, 0.5382], ["Si", 0.4997, 0.333, 0.5377], ["Si", 0.6657, 0.6663, 0.5379], ["Si", 0.8331, 0.0, 0.5378], ["Si", 0.6656, 0.1659, 0.5382], ["Si", 0.8326, 0.4994, 0.5381], ["Si", 0.9995, 0.833, 0.5378], ["Si", 0.0004, 0.3336, 0.5382], ["C", 0.1667, 0.5, 0.5244], ["C", 0.3333, 0.8333, 0.5244], ["C", 0.1667, 1.0, 0.5244], ["C", 0.3333, 0.3333, 0.5244], ["C", 0.5, 0.6667, 0.5244], ["C", 0.5, 0.1667, 0.5244], ["C", 0.6667, 0.5, 0.5244], ["C", 0.8333, 0.8333, 0.5244], ["C", 0.6667, 1.0, 0.5244], ["C", 0.8333, 0.3333, 0.5244], ["C", 0.0, 0.6667, 0.5244], ["C", 0.0, 0.1667, 0.5244], ["Si", 0.1667, 0.5, 0.4835], ["Si", 0.3333, 0.8333, 0.4835], ["Si", 0.1667, 1.0, 0.4835], ["Si", 0.3333, 0.3333, 0.4835], ["Si", 0.5, 0.6667, 0.4835], ["Si", 0.5, 0.1667, 0.4835], ["Si", 0.6667, 0.5, 0.4835], ["Si", 0.8333, 0.8333, 0.4835], ["Si", 0.6667, 1.0, 0.4835], ["Si", 0.8333, 0.3333, 0.4835], ["Si", 0.0, 0.6667, 0.4835], ["Si", 0.0, 0.1667, 0.4835], ["C", 0.1667, 0.6667, 0.4699], ["C", 0.3333, 0.0, 0.4699], ["C", 0.1667, 0.1667, 0.4699], ["C", 0.3333, 0.5, 0.4699], ["C", 0.5, 0.8333, 0.4699], ["C", 0.5, 0.3333, 0.4699], ["C", 0.6667, 0.6667, 0.4699], ["C", 0.8333, 0.0, 0.4699], ["C", 0.6667, 0.1667, 0.4699], ["C", 0.8333, 0.5, 0.4699], ["C", 0.0, 0.8333, 0.4699], ["C", 0.0, 0.3333, 0.4699], ["Si", 0.1667, 0.6667, 0.4291], ["Si", 0.3333, 0.0, 0.4291], ["Si", 0.1667, 0.1667, 0.4291], ["Si", 0.3333, 0.5, 0.4291], ["Si", 0.5, 0.8333, 0.4291], ["Si", 0.5, 0.3333, 0.4291], ["Si", 0.6667, 0.6667, 0.4291], ["Si", 0.8333, 0.0, 0.4291], ["Si", 0.6667, 0.1667, 0.4291], ["Si", 0.8333, 0.5, 0.4291], ["Si", 0.0, 0.8333, 0.4291], ["Si", 0.0, 0.3333, 0.4291], ["C", 1.0, 0.5, 0.4156], ["C", 0.1667, 0.8333, 0.4156], ["C", 0.0, 0.0, 0.4156], ["C", 0.1667, 0.3333, 0.4156], ["C", 0.3333, 0.6667, 0.4156], ["C", 0.3333, 0.1667, 0.4156], ["C", 0.5, 0.5, 0.4156], ["C", 0.6667, 0.8333, 0.4156], ["C", 0.5, 1.0, 0.4156], ["C", 0.6667, 0.3333, 0.4156], ["C", 0.8333, 0.6667, 0.4156], ["C", 0.8333, 0.1667, 0.4156], ["Si", 1.0, 0.5, 0.3746], ["Si", 0.1667, 0.8333, 0.3746], ["Si", 0.0, 0.0, 0.3746], ["Si", 0.1667, 0.3333, 0.3746], ["Si", 0.3333, 0.6667, 0.3746], ["Si", 0.3333, 0.1667, 0.3746], ["Si", 0.5, 0.5, 0.3746], ["Si", 0.6667, 0.8333, 0.3746], ["Si", 0.5, 1.0, 0.3746], ["Si", 0.6667, 0.3333, 0.3746], ["Si", 0.8333, 0.6667, 0.3746], ["Si", 0.8333, 0.1667, 0.3746], ["C", 0.1667, 0.6667, 0.361], ["C", 0.3333, 0.0, 0.361], ["C", 0.1667, 0.1667, 0.361], ["C", 0.3333, 0.5, 0.361], ["C", 0.5, 0.8333, 0.361], ["C", 0.5, 0.3333, 0.361], ["C", 0.6667, 0.6667, 0.361], ["C", 0.8333, 0.0, 0.361], ["C", 0.6667, 0.1667, 0.361], ["C", 0.8333, 0.5, 0.361], ["C", 0.0, 0.8333, 0.361], ["C", 0.0, 0.3333, 0.361], ["H", 0.1667, 0.6667, 0.3379], ["H", 0.3333, 0.0, 0.3379], ["H", 0.1667, 0.1667, 0.3379], ["H", 0.3333, 0.5, 0.3379], ["H", 0.5, 0.8333, 0.3379], ["H", 0.5, 0.3333, 0.3379], ["H", 0.6667, 0.6667, 0.3379], ["H", 0.8333, 0.0, 0.3379], ["H", 0.6667, 0.1667, 0.3379], ["H", 0.8333, 0.5, 0.3379], ["H", 0.0, 0.8333, 0.3379], ["H", 0.0, 0.3333, 0.3379], ["Si", 0.002, 0.5029, 0.9998], ["Si", 0.1686, 0.8358, 0.0003], ["Si", 0.0029, 0.0029, 0.0002], ["Si", 0.1686, 0.3387, 0.0027], ["Si", 0.3353, 0.6713, 0.0007], ["Si", 0.3353, 0.1751, 0.9986], ["Si", 0.5034, 0.5033, 0.9985], ["Si", 0.6672, 0.8339, 0.0], ["Si", 0.5047, 0.0095, 0.9991], ["Si", 0.6714, 0.3393, 0.9991], ["Si", 0.8341, 0.6709, 0.9978], ["Si", 0.8379, 0.1699, 0.0015], ["C", 0.1686, 0.6692, 0.0139], ["C", 0.3351, 0.0059, 0.0124], ["C", 0.1682, 0.1701, 0.0142], ["C", 0.337, 0.5051, 0.0136], ["C", 0.5021, 0.8384, 0.0132], ["C", 0.5027, 0.3368, 0.013], ["C", 0.6683, 0.6692, 0.0132], ["C", 0.8343, 0.0006, 0.0134], ["C", 0.6711, 0.1719, 0.0137], ["C", 0.8365, 0.5059, 0.0128], ["C", 0.0013, 0.8356, 0.0129], ["C", 0.0011, 0.3368, 0.0146], ["Si", 0.1668, 0.667, 0.0546], ["Si", 0.3338, 0.0015, 0.0538], ["Si", 0.1672, 0.1668, 0.0546], ["Si", 0.3345, 0.5011, 0.0545], ["Si", 0.5004, 0.8343, 0.0543], ["Si", 0.5004, 0.3339, 0.0538], ["Si", 0.6669, 0.6666, 0.054], ["Si", 0.8333, 0.9997, 0.0545], ["Si", 0.6672, 0.1676, 0.0544], ["Si", 0.8337, 0.5013, 0.0538], ["Si", 0.9999, 0.8333, 0.054], ["Si", 0.9998, 0.334, 0.055], ["C", 0.1667, 0.5, 0.0679], ["C", 0.3333, 0.8333, 0.0679], ["C", 0.1667, 1.0, 0.0679], ["C", 0.3333, 0.3333, 0.0679], ["C", 0.5, 0.6667, 0.0679], ["C", 0.5, 0.1667, 0.0679], ["C", 0.6667, 0.5, 0.0679], ["C", 0.8333, 0.8333, 0.0679], ["C", 0.6667, 1.0, 0.0679], ["C", 0.8333, 0.3333, 0.0679], ["C", 0.0, 0.6667, 0.0679], ["C", 0.0, 0.1667, 0.0679], ["Si", 0.1667, 0.5, 0.1088], ["Si", 0.3333, 0.8333, 0.1088], ["Si", 0.1667, 1.0, 0.1088], ["Si", 0.3333, 0.3333, 0.1088], ["Si", 0.5, 0.6667, 0.1088], ["Si", 0.5, 0.1667, 0.1088], ["Si", 0.6667, 0.5, 0.1088], ["Si", 0.8333, 0.8333, 0.1088], ["Si", 0.6667, 1.0, 0.1088], ["Si", 0.8333, 0.3333, 0.1088], ["Si", 0.0, 0.6667, 0.1088], ["Si", 0.0, 0.1667, 0.1088], ["C", 0.1667, 0.6667, 0.1225], ["C", 0.3333, 0.0, 0.1225], ["C", 0.1667, 0.1667, 0.1225], ["C", 0.3333, 0.5, 0.1225], ["C", 0.5, 0.8333, 0.1225], ["C", 0.5, 0.3333, 0.1225], ["C", 0.6667, 0.6667, 0.1225], ["C", 0.8333, 0.0, 0.1225], ["C", 0.6667, 0.1667, 0.1225], ["C", 0.8333, 0.5, 0.1225], ["C", 0.0, 0.8333, 0.1225], ["C", 0.0, 0.3333, 0.1225], ["Si", 0.1667, 0.6667, 0.1633], ["Si", 0.3333, 0.0, 0.1633], ["Si", 0.1667, 0.1667, 0.1633], ["Si", 0.3333, 0.5, 0.1633], ["Si", 0.5, 0.8333, 0.1633], ["Si", 0.5, 0.3333, 0.1633], ["Si", 0.6667, 0.6667, 0.1633], ["Si", 0.8333, 0.0, 0.1633], ["Si", 0.6667, 0.1667, 0.1633], ["Si", 0.8333, 0.5, 0.1633], ["Si", 0.0, 0.8333, 0.1633], ["Si", 0.0, 0.3333, 0.1633], ["C", 1.0, 0.5, 0.1768], ["C", 0.1667, 0.8333, 0.1768], ["C", 0.0, 0.0, 0.1768], ["C", 0.1667, 0.3333, 0.1768], ["C", 0.3333, 0.6667, 0.1768], ["C", 0.3333, 0.1667, 0.1768], ["C", 0.5, 0.5, 0.1768], ["C", 0.6667, 0.8333, 0.1768], ["C", 0.5, 1.0, 0.1768], ["C", 0.6667, 0.3333, 0.1768], ["C", 0.8333, 0.6667, 0.1768], ["C", 0.8333, 0.1667, 0.1768], ["Si", 1.0, 0.5, 0.2177], ["Si", 0.1667, 0.8333, 0.2177], ["Si", 0.0, 0.0, 0.2177], ["Si", 0.1667, 0.3333, 0.2177], ["Si", 0.3333, 0.6667, 0.2177], ["Si", 0.3333, 0.1667, 0.2177], ["Si", 0.5, 0.5, 0.2177], ["Si", 0.6667, 0.8333, 0.2177], ["Si", 0.5, 1.0, 0.2177], ["Si", 0.6667, 0.3333, 0.2177], ["Si", 0.8333, 0.6667, 0.2177], ["Si", 0.8333, 0.1667, 0.2177], ["C", 0.1667, 0.6667, 0.2313], ["C", 0.3333, 0.0, 0.2313], ["C", 0.1667, 0.1667, 0.2313], ["C", 0.3333, 0.5, 0.2313], ["C", 0.5, 0.8333, 0.2313], ["C", 0.5, 0.3333, 0.2313], ["C", 0.6667, 0.6667, 0.2313], ["C", 0.8333, 0.0, 0.2313], ["C", 0.6667, 0.1667, 0.2313], ["C", 0.8333, 0.5, 0.2313], ["C", 0.0, 0.8333, 0.2313], ["C", 0.0, 0.3333, 0.2313], ["H", 0.1667, 0.6667, 0.2545], ["H", 0.3333, 0.0, 0.2545], ["H", 0.1667, 0.1667, 0.2545], ["H", 0.3333, 0.5, 0.2545], ["H", 0.5, 0.8333, 0.2545], ["H", 0.5, 0.3333, 0.2545], ["H", 0.6667, 0.6667, 0.2545], ["H", 0.8333, 0.0, 0.2545], ["H", 0.6667, 0.1667, 0.2545], ["H", 0.8333, 0.5, 0.2545], ["H", 0.0, 0.8333, 0.2545], ["H", 0.0, 0.3333, 0.2545], ["Ga", 0.3117, 0.8352, 0.6509], ["O", 0.1092, 0.744, 0.7835], ["Ga", 0.6882, 0.1862, 0.9472], ["O", 0.2192, 0.2958, 0.7488], ["Ga", 0.6459, 0.4887, 0.6539], ["N", 0.171, 0.1523, 0.675], ["O", 0.654, 0.7015, 0.9046], ["O", 0.6734, 0.6626, 0.787], ["O", 0.6542, 0.8225, 0.9635], ["O", 0.199, 0.0982, 0.7974], ["O", 0.976, 0.8436, 0.9005], ["O", 0.9916, 0.9888, 0.6277], ["Ga", 0.3224, 0.0578, 0.8562], ["O", 0.3369, 0.4983, 0.9126], ["O", 0.9163, 0.9864, 0.7763], ["Ga", 0.395, 0.1744, 0.7926], ["Ga", 0.1948, 0.4364, 0.7736], ["Ga", 0.6393, 0.2321, 0.8328], ["O", 0.9759, 0.8308, 0.6739], ["Ga", 0.0127, 0.1745, 0.9475], ["N", 0.1436, 0.8202, 0.6301], ["O", 0.7051, 0.4519, 0.8237], ["O", 0.8002, 0.8161, 0.7243], ["O", 0.5774, 0.0528, 0.8526], ["O", 0.359, 0.6294, 0.7851], ["Ga", 0.3281, 0.3682, 0.9443], ["O", 0.8349, 0.1704, 0.6271], ["Ga", 0.6638, 0.6562, 0.9434], ["O", 0.4841, 0.3229, 0.6702], ["O", 0.6839, 0.3367, 0.9643], ["O", 0.0659, 0.4165, 0.883], ["N", 0.3294, 0.811, 0.732], ["Ga", 0.5535, 0.0391, 0.8921], ["Ga", 0.1146, 0.0997, 0.7626], ["O", 0.3252, 0.1887, 0.9632], ["O", 0.4552, 0.2121, 0.8313], ["Ga", 0.0084, 0.1719, 0.6619], ["N", 0.0006, 0.3348, 0.6788], ["O", 0.0161, 0.5059, 0.9646], ["N", 0.1035, 0.4911, 0.7412], ["Ga", 0.9712, 0.3194, 0.7203], ["O", 0.4945, 0.4826, 0.6277], ["O", 0.3907, 0.0631, 0.8928], ["O", 0.3267, 0.1574, 0.6258], ["Ga", 0.01, 0.5483, 0.7707], ["O", 0.8326, 0.4989, 0.8885], ["O", 0.6352, 0.5009, 0.7268], ["Ga", 0.4331, 0.3841, 0.7404], ["O", 0.4255, 0.2141, 0.7276], ["O", 0.149, 0.056, 0.8566], ["N", 0.8184, 0.5087, 0.6739], ["Ga", 0.1866, 0.6211, 0.8738], ["O", 0.1654, 0.3412, 0.967], ["Ga", 0.8068, 0.5053, 0.7179], ["O", 0.8517, 0.1744, 0.9651], ["O", 0.0064, 0.0129, 0.9648], ["Ga", 0.1419, 0.4875, 0.6506], ["O", 0.313, 0.6634, 0.6292], ["Ga", 0.491, 0.152, 0.6536], ["Ga", 0.9933, 0.6872, 0.8937], ["Ga", 0.1021, 0.8015, 0.8225], ["O", 0.5019, 0.8534, 0.9087], ["O", 0.8305, 0.3228, 0.8484], ["La", 0.4508, 0.5316, 0.825], ["O", 0.2928, 0.3498, 0.8577], ["Ga", 0.8097, 0.8334, 0.8035], ["La", 0.196, 0.9985, 0.9278], ["O", 0.3363, 0.6877, 0.9641], ["Ga", 0.165, 0.2032, 0.8309], ["O", 0.3719, 0.6597, 0.8609], ["O", 0.6484, 0.3233, 0.628], ["N", 0.4958, 0.9871, 0.6308], ["O", 0.8219, 0.6696, 0.6274], ["Ga", 0.3213, 0.3072, 0.6498], ["O", 0.6734, 0.8447, 0.6271], ["Ga", 0.9761, 0.6595, 0.6514], ["La", 0.5799, 0.1, 0.7286], ["Ga", 0.8117, 0.8331, 0.6531], ["O", 0.8255, 0.6797, 0.9627], ["O", 0.6023, 0.8956, 0.7573], ["O", 0.7925, 0.3267, 0.7176], ["Ga", 0.8967, 0.2511, 0.8161], ["O", 0.4934, 0.367, 0.7791], ["La", 0.8881, 0.938, 0.8686], ["Ga", 0.4262, 0.7223, 0.7498], ["O", 0.4506, 0.5842, 0.7286], ["Ga", 0.8631, 0.5185, 0.8472], ["O", 0.6599, 0.6644, 0.672], ["O", 0.2423, 0.3632, 0.8054], ["Ga", 0.1543, 0.9868, 0.6517], ["N", 0.1692, 0.3368, 0.632], ["O", 0.9683, 0.1478, 0.8337], ["O", 0.8489, 0.1325, 0.732], ["Ga", 0.5064, 0.8528, 0.9486], ["O", 0.1767, 0.6543, 0.6745], ["N", 0.135, 0.1973, 0.9167], ["Ga", 0.692, 0.5038, 0.785], ["O", 0.6522, 0.1489, 0.6746], ["O", 0.0226, 0.4149, 0.7957], ["Ga", 0.473, 0.6721, 0.8958], ["Ga", 0.6296, 0.655, 0.7105], ["O", 0.9958, 0.6718, 0.7222], ["O", 0.1665, 0.8254, 0.9648], ["Ga", 0.8668, 0.338, 0.8901], ["Ga", 0.168, 0.6546, 0.7145], ["O", 0.6859, 0.8469, 0.83], ["Ga", 0.194, 0.3463, 0.8901], ["N", 0.5012, 0.5052, 0.9617], ["N", 0.5198, 0.0205, 0.962], ["N", 0.733, 0.1731, 0.9087], ["Ga", 0.8201, 0.3317, 0.6727], ["O", 0.4149, 0.0322, 0.7743], ["O", 0.8227, 0.4918, 0.763], ["N", 0.1685, 0.7117, 0.908], ["O", 0.2961, 0.9142, 0.8303], ["N", 0.1413, 0.9781, 0.7355], ["Ga", 0.2386, 0.8868, 0.7563], ["Ga", 0.6802, 0.019, 0.6475], ["Ga", 0.7902, 0.9562, 0.7463], ["La", 0.5097, 0.9061, 0.8122], ["O", 0.8212, 0.0006, 0.6703], ["O", 0.9341, 0.8135, 0.8277], ["N", 0.3263, 0.9987, 0.6756], ["Ga", 0.9808, 0.8357, 0.7144], ["Ga", 0.2714, 0.1004, 0.7034], ["O", 0.7062, 0.1662, 0.8014], ["Ga", 0.1595, 0.6609, 0.9462], ["O", 0.9987, 0.506, 0.6279], ["N", 0.0544, 0.6587, 0.8511]]}, "structure_after_r2scan": {"lattice_angstrom": [[9.228, 5.328, 0.0], [-9.228, 5.328, 0.0], [0.0, 0.0, 46.264]], "sites_fractional": [["Si", 0.9969, 0.4975, 0.592], ["Si", 0.1584, 0.8263, 0.5926], ["Si", 0.9954, 0.9959, 0.592], ["Si", 0.1653, 0.3308, 0.594], ["Si", 0.3287, 0.6627, 0.5933], ["Si", 0.3301, 0.1611, 0.5904], ["Si", 0.4962, 0.4944, 0.5926], ["Si", 0.6639, 0.8307, 0.5917], ["Si", 0.496, 0.9931, 0.593], ["Si", 0.6606, 0.327, 0.5926], ["Si", 0.8283, 0.6644, 0.5915], ["Si", 0.8319, 0.1658, 0.5919], ["C", 0.1633, 0.6633, 0.5786], ["C", 0.3291, 0.9934, 0.579], ["C", 0.163, 0.1637, 0.5791], ["C", 0.3308, 0.4973, 0.5797], ["C", 0.4961, 0.8281, 0.5791], ["C", 0.4968, 0.3293, 0.5781], ["C", 0.6621, 0.663, 0.5789], ["C", 0.831, 0.9982, 0.5784], ["C", 0.6629, 0.1624, 0.579], ["C", 0.829, 0.4965, 0.5795], ["C", 0.9953, 0.83, 0.5784], ["C", 0.9993, 0.332, 0.5793], ["Si", 0.1663, 0.6662, 0.538], ["Si", 0.3327, 0.9984, 0.538], ["Si", 0.1657, 0.1665, 0.5381], ["Si", 0.3327, 0.4996, 0.5385], ["Si", 0.499, 0.8322, 0.5382], ["Si", 0.4996, 0.3327, 0.5377], ["Si", 0.6656, 0.666, 0.5379], ["Si", 0.8331, 0.9998, 0.5379], ["Si", 0.6656, 0.1657, 0.5382], ["Si", 0.8325, 0.4993, 0.5382], ["Si", 0.9993, 0.8328, 0.5378], ["Si", 0.0004, 0.3333, 0.5382], ["C", 0.1667, 0.5, 0.5244], ["C", 0.3333, 0.8333, 0.5244], ["C", 0.1667, 1.0, 0.5244], ["C", 0.3333, 0.3333, 0.5244], ["C", 0.5, 0.6667, 0.5244], ["C", 0.5, 0.1667, 0.5244], ["C", 0.6667, 0.5, 0.5244], ["C", 0.8333, 0.8333, 0.5244], ["C", 0.6667, 1.0, 0.5244], ["C", 0.8333, 0.3333, 0.5244], ["C", 0.0, 0.6667, 0.5244], ["C", 0.0, 0.1667, 0.5244], ["Si", 0.1667, 0.5, 0.4835], ["Si", 0.3333, 0.8333, 0.4835], ["Si", 0.1667, 1.0, 0.4835], ["Si", 0.3333, 0.3333, 0.4835], ["Si", 0.5, 0.6667, 0.4835], ["Si", 0.5, 0.1667, 0.4835], ["Si", 0.6667, 0.5, 0.4835], ["Si", 0.8333, 0.8333, 0.4835], ["Si", 0.6667, 1.0, 0.4835], ["Si", 0.8333, 0.3333, 0.4835], ["Si", 0.0, 0.6667, 0.4835], ["Si", 0.0, 0.1667, 0.4835], ["C", 0.1667, 0.6667, 0.4699], ["C", 0.3333, 0.0, 0.4699], ["C", 0.1667, 0.1667, 0.4699], ["C", 0.3333, 0.5, 0.4699], ["C", 0.5, 0.8333, 0.4699], ["C", 0.5, 0.3333, 0.4699], ["C", 0.6667, 0.6667, 0.4699], ["C", 0.8333, 0.0, 0.4699], ["C", 0.6667, 0.1667, 0.4699], ["C", 0.8333, 0.5, 0.4699], ["C", 0.0, 0.8333, 0.4699], ["C", 0.0, 0.3333, 0.4699], ["Si", 0.1667, 0.6667, 0.4291], ["Si", 0.3333, 0.0, 0.4291], ["Si", 0.1667, 0.1667, 0.4291], ["Si", 0.3333, 0.5, 0.4291], ["Si", 0.5, 0.8333, 0.4291], ["Si", 0.5, 0.3333, 0.4291], ["Si", 0.6667, 0.6667, 0.4291], ["Si", 0.8333, 0.0, 0.4291], ["Si", 0.6667, 0.1667, 0.4291], ["Si", 0.8333, 0.5, 0.4291], ["Si", 0.0, 0.8333, 0.4291], ["Si", 0.0, 0.3333, 0.4291], ["C", 1.0, 0.5, 0.4156], ["C", 0.1667, 0.8333, 0.4156], ["C", 0.0, 0.0, 0.4156], ["C", 0.1667, 0.3333, 0.4156], ["C", 0.3333, 0.6667, 0.4156], ["C", 0.3333, 0.1667, 0.4156], ["C", 0.5, 0.5, 0.4156], ["C", 0.6667, 0.8333, 0.4156], ["C", 0.5, 1.0, 0.4156], ["C", 0.6667, 0.3333, 0.4156], ["C", 0.8333, 0.6667, 0.4156], ["C", 0.8333, 0.1667, 0.4156], ["Si", 1.0, 0.5, 0.3746], ["Si", 0.1667, 0.8333, 0.3746], ["Si", 0.0, 0.0, 0.3746], ["Si", 0.1667, 0.3333, 0.3746], ["Si", 0.3333, 0.6667, 0.3746], ["Si", 0.3333, 0.1667, 0.3746], ["Si", 0.5, 0.5, 0.3746], ["Si", 0.6667, 0.8333, 0.3746], ["Si", 0.5, 1.0, 0.3746], ["Si", 0.6667, 0.3333, 0.3746], ["Si", 0.8333, 0.6667, 0.3746], ["Si", 0.8333, 0.1667, 0.3746], ["C", 0.1667, 0.6667, 0.361], ["C", 0.3333, 0.0, 0.361], ["C", 0.1667, 0.1667, 0.361], ["C", 0.3333, 0.5, 0.361], ["C", 0.5, 0.8333, 0.361], ["C", 0.5, 0.3333, 0.361], ["C", 0.6667, 0.6667, 0.361], ["C", 0.8333, 0.0, 0.361], ["C", 0.6667, 0.1667, 0.361], ["C", 0.8333, 0.5, 0.361], ["C", 0.0, 0.8333, 0.361], ["C", 0.0, 0.3333, 0.361], ["H", 0.1667, 0.6667, 0.3379], ["H", 0.3333, 0.0, 0.3379], ["H", 0.1667, 0.1667, 0.3379], ["H", 0.3333, 0.5, 0.3379], ["H", 0.5, 0.8333, 0.3379], ["H", 0.5, 0.3333, 0.3379], ["H", 0.6667, 0.6667, 0.3379], ["H", 0.8333, 0.0, 0.3379], ["H", 0.6667, 0.1667, 0.3379], ["H", 0.8333, 0.5, 0.3379], ["H", 0.0, 0.8333, 0.3379], ["H", 0.0, 0.3333, 0.3379], ["Si", 0.0025, 0.5023, 0.9998], ["Si", 0.1692, 0.8355, 0.0003], ["Si", 0.0035, 0.0018, 0.0003], ["Si", 0.1673, 0.3355, 0.0014], ["Si", 0.3357, 0.67, 0.0009], ["Si", 0.3358, 0.1752, 0.9983], ["Si", 0.5078, 0.5059, 0.0001], ["Si", 0.6692, 0.8344, 0.0005], ["Si", 0.5051, 0.0078, 0.9991], ["Si", 0.6721, 0.3378, 0.9992], ["Si", 0.8367, 0.6708, 0.9988], ["Si", 0.8385, 0.169, 0.0014], ["C", 0.1694, 0.6691, 0.0139], ["C", 0.3359, 0.006, 0.012], ["C", 0.1689, 0.1696, 0.0139], ["C", 0.336, 0.5027, 0.0132], ["C", 0.5026, 0.8371, 0.0132], ["C", 0.5036, 0.3362, 0.013], ["C", 0.6715, 0.671, 0.014], ["C", 0.8357, 0.0008, 0.0135], ["C", 0.6715, 0.1706, 0.0137], ["C", 0.8369, 0.5045, 0.0129], ["C", 0.0032, 0.8356, 0.0133], ["C", 0.0023, 0.3362, 0.0141], ["Si", 0.1668, 0.6669, 0.0545], ["Si", 0.3338, 0.0016, 0.0537], ["Si", 0.1673, 0.1669, 0.0545], ["Si", 0.3336, 0.5003, 0.0544], ["Si", 0.5004, 0.834, 0.0543], ["Si", 0.5005, 0.3333, 0.0539], ["Si", 0.6676, 0.6671, 0.0545], ["Si", 0.8334, 0.9996, 0.0545], ["Si", 0.6673, 0.1673, 0.0543], ["Si", 0.8338, 0.5009, 0.0539], ["Si", 0.0003, 0.8334, 0.0542], ["Si", 0.0002, 0.3339, 0.0547], ["C", 0.1667, 0.5, 0.0679], ["C", 0.3333, 0.8333, 0.0679], ["C", 0.1667, 1.0, 0.0679], ["C", 0.3333, 0.3333, 0.0679], ["C", 0.5, 0.6667, 0.0679], ["C", 0.5, 0.1667, 0.0679], ["C", 0.6667, 0.5, 0.0679], ["C", 0.8333, 0.8333, 0.0679], ["C", 0.6667, 1.0, 0.0679], ["C", 0.8333, 0.3333, 0.0679], ["C", 0.0, 0.6667, 0.0679], ["C", 0.0, 0.1667, 0.0679], ["Si", 0.1667, 0.5, 0.1088], ["Si", 0.3333, 0.8333, 0.1088], ["Si", 0.1667, 1.0, 0.1088], ["Si", 0.3333, 0.3333, 0.1088], ["Si", 0.5, 0.6667, 0.1088], ["Si", 0.5, 0.1667, 0.1088], ["Si", 0.6667, 0.5, 0.1088], ["Si", 0.8333, 0.8333, 0.1088], ["Si", 0.6667, 1.0, 0.1088], ["Si", 0.8333, 0.3333, 0.1088], ["Si", 0.0, 0.6667, 0.1088], ["Si", 0.0, 0.1667, 0.1088], ["C", 0.1667, 0.6667, 0.1225], ["C", 0.3333, 0.0, 0.1225], ["C", 0.1667, 0.1667, 0.1225], ["C", 0.3333, 0.5, 0.1225], ["C", 0.5, 0.8333, 0.1225], ["C", 0.5, 0.3333, 0.1225], ["C", 0.6667, 0.6667, 0.1225], ["C", 0.8333, 0.0, 0.1225], ["C", 0.6667, 0.1667, 0.1225], ["C", 0.8333, 0.5, 0.1225], ["C", 0.0, 0.8333, 0.1225], ["C", 0.0, 0.3333, 0.1225], ["Si", 0.1667, 0.6667, 0.1633], ["Si", 0.3333, 0.0, 0.1633], ["Si", 0.1667, 0.1667, 0.1633], ["Si", 0.3333, 0.5, 0.1633], ["Si", 0.5, 0.8333, 0.1633], ["Si", 0.5, 0.3333, 0.1633], ["Si", 0.6667, 0.6667, 0.1633], ["Si", 0.8333, 0.0, 0.1633], ["Si", 0.6667, 0.1667, 0.1633], ["Si", 0.8333, 0.5, 0.1633], ["Si", 0.0, 0.8333, 0.1633], ["Si", 0.0, 0.3333, 0.1633], ["C", 1.0, 0.5, 0.1768], ["C", 0.1667, 0.8333, 0.1768], ["C", 0.0, 0.0, 0.1768], ["C", 0.1667, 0.3333, 0.1768], ["C", 0.3333, 0.6667, 0.1768], ["C", 0.3333, 0.1667, 0.1768], ["C", 0.5, 0.5, 0.1768], ["C", 0.6667, 0.8333, 0.1768], ["C", 0.5, 1.0, 0.1768], ["C", 0.6667, 0.3333, 0.1768], ["C", 0.8333, 0.6667, 0.1768], ["C", 0.8333, 0.1667, 0.1768], ["Si", 1.0, 0.5, 0.2177], ["Si", 0.1667, 0.8333, 0.2177], ["Si", 0.0, 0.0, 0.2177], ["Si", 0.1667, 0.3333, 0.2177], ["Si", 0.3333, 0.6667, 0.2177], ["Si", 0.3333, 0.1667, 0.2177], ["Si", 0.5, 0.5, 0.2177], ["Si", 0.6667, 0.8333, 0.2177], ["Si", 0.5, 1.0, 0.2177], ["Si", 0.6667, 0.3333, 0.2177], ["Si", 0.8333, 0.6667, 0.2177], ["Si", 0.8333, 0.1667, 0.2177], ["C", 0.1667, 0.6667, 0.2313], ["C", 0.3333, 0.0, 0.2313], ["C", 0.1667, 0.1667, 0.2313], ["C", 0.3333, 0.5, 0.2313], ["C", 0.5, 0.8333, 0.2313], ["C", 0.5, 0.3333, 0.2313], ["C", 0.6667, 0.6667, 0.2313], ["C", 0.8333, 0.0, 0.2313], ["C", 0.6667, 0.1667, 0.2313], ["C", 0.8333, 0.5, 0.2313], ["C", 0.0, 0.8333, 0.2313], ["C", 0.0, 0.3333, 0.2313], ["H", 0.1667, 0.6667, 0.2545], ["H", 0.3333, 0.0, 0.2545], ["H", 0.1667, 0.1667, 0.2545], ["H", 0.3333, 0.5, 0.2545], ["H", 0.5, 0.8333, 0.2545], ["H", 0.5, 0.3333, 0.2545], ["H", 0.6667, 0.6667, 0.2545], ["H", 0.8333, 0.0, 0.2545], ["H", 0.6667, 0.1667, 0.2545], ["H", 0.8333, 0.5, 0.2545], ["H", 0.0, 0.8333, 0.2545], ["H", 0.0, 0.3333, 0.2545], ["Ga", 0.3112, 0.8302, 0.6504], ["O", 0.1121, 0.7328, 0.7836], ["Ga", 0.6867, 0.1819, 0.9473], ["O", 0.2219, 0.2847, 0.7494], ["Ga", 0.6462, 0.4832, 0.6536], ["N", 0.172, 0.1474, 0.6753], ["O", 0.652, 0.6888, 0.906], ["O", 0.674, 0.6493, 0.7894], ["O", 0.6588, 0.8236, 0.964], ["O", 0.2017, 0.0861, 0.7975], ["O", 0.9716, 0.8248, 0.9011], ["O", 0.9917, 0.9873, 0.6279], ["Ga", 0.33, 0.0441, 0.8559], ["O", 0.3361, 0.4622, 0.913], ["O", 0.9178, 0.9738, 0.777], ["Ga", 0.3979, 0.1644, 0.7924], ["Ga", 0.197, 0.4254, 0.7735], ["Ga", 0.6448, 0.2216, 0.8325], ["O", 0.9768, 0.826, 0.674], ["Ga", 0.0023, 0.1612, 0.9457], ["N", 0.1439, 0.8172, 0.6302], ["O", 0.712, 0.4359, 0.8234], ["O", 0.8022, 0.8069, 0.7248], ["O", 0.5773, 0.0432, 0.853], ["O", 0.3613, 0.6178, 0.785], ["Ga", 0.3459, 0.3765, 0.9478], ["O", 0.8335, 0.1678, 0.6273], ["Ga", 0.6747, 0.6608, 0.9447], ["O", 0.4848, 0.3187, 0.6705], ["O", 0.6826, 0.3328, 0.9643], ["O", 0.0689, 0.4074, 0.8851], ["N", 0.3299, 0.7998, 0.732], ["Ga", 0.5524, 0.0257, 0.8925], ["Ga", 0.1152, 0.0875, 0.7628], ["O", 0.3265, 0.1921, 0.9622], ["O", 0.4589, 0.1991, 0.8309], ["Ga", 0.0096, 0.1672, 0.6612], ["N", 0.0004, 0.3291, 0.6786], ["O", 0.0167, 0.505, 0.9647], ["N", 0.105, 0.4813, 0.7411], ["Ga", 0.9706, 0.3102, 0.7199], ["O", 0.4947, 0.4793, 0.6279], ["O", 0.3889, 0.0487, 0.8934], ["O", 0.3264, 0.1534, 0.6261], ["Ga", 0.0121, 0.5372, 0.7705], ["O", 0.834, 0.4847, 0.8877], ["O", 0.6381, 0.4936, 0.7273], ["Ga", 0.4361, 0.3746, 0.7405], ["O", 0.4278, 0.2057, 0.7274], ["O", 0.1565, 0.042, 0.8569], ["N", 0.8187, 0.5024, 0.6739], ["Ga", 0.1891, 0.6087, 0.8748], ["O", 0.1643, 0.3296, 0.9649], ["Ga", 0.8077, 0.4961, 0.7176], ["O", 0.8505, 0.1718, 0.9651], ["O", 0.0076, 0.0095, 0.9649], ["Ga", 0.1415, 0.4828, 0.6503], ["O", 0.3131, 0.6605, 0.629], ["Ga", 0.49, 0.1465, 0.6535], ["Ga", 0.9944, 0.6732, 0.8928], ["Ga", 0.105, 0.7902, 0.8228], ["O", 0.5007, 0.8382, 0.9091], ["O", 0.8372, 0.3073, 0.8484], ["La", 0.4495, 0.5194, 0.8254], ["O", 0.2901, 0.3332, 0.8583], ["Ga", 0.8127, 0.8226, 0.805], ["La", 0.1885, 0.9895, 0.9266], ["O", 0.337, 0.6844, 0.9641], ["Ga", 0.1695, 0.1885, 0.8308], ["O", 0.372, 0.6389, 0.863], ["O", 0.6492, 0.3208, 0.6281], ["N", 0.4952, 0.9845, 0.6307], ["O", 0.8225, 0.6669, 0.6276], ["Ga", 0.3218, 0.3028, 0.6498], ["O", 0.6725, 0.8408, 0.6273], ["Ga", 0.976, 0.6546, 0.6513], ["La", 0.5797, 0.0902, 0.7276], ["Ga", 0.8112, 0.8281, 0.653], ["O", 0.8333, 0.6813, 0.9636], ["O", 0.6039, 0.8855, 0.7567], ["O", 0.7919, 0.317, 0.7176], ["Ga", 0.9015, 0.2373, 0.8157], ["O", 0.4961, 0.3568, 0.7792], ["La", 0.8986, 0.9409, 0.8714], ["Ga", 0.427, 0.7116, 0.7495], ["O", 0.4518, 0.5734, 0.7286], ["Ga", 0.8709, 0.5028, 0.8465], ["O", 0.6613, 0.6593, 0.6724], ["O", 0.2433, 0.3515, 0.8057], ["Ga", 0.1539, 0.9824, 0.6517], ["N", 0.169, 0.3319, 0.6321], ["O", 0.9738, 0.1355, 0.8336], ["O", 0.8539, 0.1257, 0.7333], ["Ga", 0.5082, 0.8487, 0.9488], ["O", 0.1759, 0.6483, 0.6744], ["N", 0.0697, 0.1436, 0.9099], ["Ga", 0.6945, 0.4927, 0.7853], ["O", 0.6518, 0.1428, 0.6746], ["O", 0.0245, 0.4024, 0.7955], ["Ga", 0.4693, 0.6514, 0.8976], ["Ga", 0.6319, 0.6464, 0.7108], ["O", 0.9961, 0.6622, 0.722], ["O", 0.1678, 0.8255, 0.9646], ["Ga", 0.8677, 0.3241, 0.8902], ["Ga", 0.1678, 0.6446, 0.7144], ["O", 0.6859, 0.8385, 0.8303], ["Ga", 0.1818, 0.3174, 0.8902], ["N", 0.5133, 0.5152, 0.9635], ["N", 0.5207, 0.0157, 0.962], ["N", 0.7291, 0.1631, 0.9092], ["Ga", 0.8206, 0.3254, 0.6718], ["O", 0.4172, 0.0226, 0.7738], ["O", 0.8252, 0.4822, 0.7632], ["N", 0.1704, 0.7038, 0.9082], ["O", 0.3, 0.8987, 0.8304], ["N", 0.1429, 0.968, 0.7356], ["Ga", 0.2404, 0.8764, 0.7562], ["Ga", 0.6798, 0.0138, 0.647], ["Ga", 0.7934, 0.9477, 0.7468], ["La", 0.5166, 0.8976, 0.8116], ["O", 0.8204, 0.9953, 0.6704], ["O", 0.9382, 0.8023, 0.8285], ["N", 0.3267, 0.9923, 0.6758], ["Ga", 0.9824, 0.8267, 0.7143], ["Ga", 0.2712, 0.0924, 0.7035], ["O", 0.7105, 0.152, 0.8016], ["Ga", 0.1606, 0.6599, 0.9466], ["O", 0.9986, 0.5021, 0.628], ["N", 0.0595, 0.6467, 0.8514]]}, "definitions": "The barrier for holes is the channel's valence edge less the insulator's, and that for electrons is the insulator's conduction edge less the channel's. By our own rule, the glass's valence edge passes over one filled level for every 20 anions, which in oxides usually puts it 0.2 to 0.7 eV under the highest, and with nitrogen can put it further. Its conduction edge passes over up to as many empty levels that are spread over fewer than ten atoms.", "run_times": ["r²SCAN and HSE06 on the channel's crystal (8 atoms): 8 s on 16 vCPUs (Intel Xeon).", "melt, quench and vibrations of the glass with PET-MAD, 6 runs (123 atoms): 1,243 to 2,451 s each on 4 vCPUs (AMD EPYC, Intel Xeon).", "r²SCAN relaxation of the glass in the DFT code, 6 runs (123 atoms): 199 to 1,903 s each on 16 vCPUs (AMD EPYC, Intel Xeon).", "levels of the glass in the DFT code, once with HSE06 and twice with dielectric-dependent PBE0, 6 runs (123 atoms): 546 to 1,422 s each on 16 vCPUs (AMD EPYC, Intel Xeon).", "melt and quench of the insulator on the channel with PET-MAD, 10 runs (297 atoms): 758 to 3,439 s each on 16 vCPUs (AMD EPYC, Intel Xeon).", "r²SCAN relaxation of the stack in the DFT code, 10 runs (393 atoms): 201 to 845 s each on 16 vCPUs (AMD EPYC, Intel Xeon)."]}